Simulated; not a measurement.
{"formula": "Sr3CuTe2O9", "space_group": "P-3m1", "property": "relaxed structure and formation energy", "method": {"name": "r²SCAN", "program": "dft", "known_error": "On oxides and halides in our tests, it missed measured formation enthalpies by 0.07 eV per atom and volumes by 1% on average. Its competing phases and elements may have used any of our builds. Put on one zero, their energies agreed within 0.13 meV per atom in nine of ten, but about one magnetic run in fifty ended in another state."}, "notes": ["A learned potential took the relaxation's first steps, and DFT finished it. No distortion of lower symmetry was looked for, except any that an order of spins or orbitals brings, so the crystal may be unstable against one.", "The values with spin–orbit coupling rest on a further run, with no atom moved. All the others leave it out.", "The hull is built from a list of measured and predicted phases of these elements, in the same method. Most of those were relaxed by a learned potential and then loosely by DFT, which in a few left the potential's cell as it was.", "In our tests the cohesive energies of 22 transition metals missed by 0.4 eV per atom on average, and a compound carries its elements' errors in proportion.", "The states at the Fermi level are averaged over about 0.1 eV.", "A label such as Sr1 counts that element's sites, in the structure's order.", "The formation energy is relative to fcc Sr (ferromagnetic in r²SCAN, unlike the real metal; the moments lower that metal by about 8 meV per Sr atom), fcc Cu, trigonal Te and O₂ molecules.", "Our list of phases has no other structure of this formula, so none was compared.", "r²SCAN binds monovalent Cu in oxides too weakly against divalent Cu and the metal, by about 0.1 eV for each Cu atom in our test against measurement. So it makes Cu₂O unstable against CuO and Cu, though the real one is stable."], "structure": {"cell": {"a": 5.728, "c": 7.066}, "sites": [["Sr", "1a", 0, 0, 0], ["Sr", "2d", "1/3", "2/3", 0.3445], ["Cu", "1b", 0, 0, 0.5], ["Te", "2d", "1/3", "2/3", 0.8214], ["O", "3e", 0.5, 0, 0], ["O", "6i", 0.1702, 0.8298, 0.6731]], "relaxed_in": "r²SCAN", "before_relaxation": {"source": "a calculated one from the Alexandria database", "space_group": "P-3m1", "cell": {"a": 5.786, "c": 7.139}, "sites": [["Sr", "1a", 0, 0, 0], ["Sr", "2d", "1/3", "2/3", 0.3442], ["Cu", "1b", 0, 0, 0.5], ["Te", "2d", "1/3", "2/3", 0.8214], ["O", "3e", 0.5, 0, 0], ["O", "6i", 0.1695, 0.8305, 0.6728]]}}, "values": {"formation_energy_eV_per_atom": -1.949, "energy_above_hull_meV_per_atom": 104, "cohesive_energy_eV_per_atom": 4.58, "band_gap_eV": 0.0, "states_at_fermi_level_per_eV_per_atom": 0.08, "unenhanced_sommerfeld_coefficient_mJ_per_K2_per_mol_of_atoms": 0.2, "density_g_per_cm3": 6.0, "volume_Å3_per_atom": 13.38, "magnetic_order": "none", "formation_energy_with_spin_orbit_eV_per_atom": -1.94, "band_gap_with_spin_orbit_eV": 0.0, "states_at_fermi_level_with_spin_orbit_per_eV_per_atom": 0.08, "dimensions_of_bonding": 3, "is_polar": false, "nearest_neighbours_Å": {"Te–O": 1.93, "Cu–O": 2.09, "Sr–O": 2.83}, "neighbours": {"Sr1": "12 O at 2.86 Å [SrO₁₂ cuboctahedron]", "Sr2": "12 O (3 at 2.83, 6 at 2.87 and 3 at 2.94 Å) [SrO₁₂ cuboctahedron]", "Cu": "6 O at 2.09 Å [CuO₆ octahedron]", "Te": "6 O (3 at 1.93 and 3 at 2.08 Å) [TeO₆ octahedron, angles 87 to 93°]", "O1": "2 Te at 2.08 Å (180° apart) and 4 Sr (2 at 2.86 and 2 at 2.94 Å)", "O2": "1 Te at 1.93 Å, 1 Cu at 2.09 Å (Te–O–Cu 177°) and 4 Sr (1 at 2.83, 1 at 2.86 and 2 at 2.87 Å)"}, "shortest_distances_of_other_pairs_Å": {"Sr–Cu": 3.48, "Sr–Sr": 3.97}, "lowest_mixture_of_other_formulas": [{"formula": "Sr2CuTeO6", "space_group": "I4/m", "share_of_atoms": 0.5, "formation_energy_eV_per_atom": -2.025, "structure_is_from": "the Materials Project"}, {"formula": "Sr3Te4O11", "space_group": "P-1", "share_of_atoms": 0.3, "formation_energy_eV_per_atom": -1.963, "structure_is_from": "the Materials Project"}, {"formula": "Sr3TeO6", "space_group": "P-1", "share_of_atoms": 0.167, "formation_energy_eV_per_atom": -2.558, "structure_is_from": "the Materials Project"}, {"formula": "CuO", "space_group": "C2/c", "share_of_atoms": 0.033, "formation_energy_eV_per_atom": -0.771, "structure_is_from": "the Materials Project"}], "energy_above_that_mixture_meV_per_atom": 104}, "notes_on_the_results": {"notes": ["Through its 12 O, Sr1 shares faces with 6 Sr, 2 Cu and 6 Te, and corners with 12 Sr. Through its 12 O, Sr2 shares faces with 6 Sr, 3 Cu and 5 Te, and corners with 12 Sr. Through its 6 O, Cu shares faces with 8 Sr, and corners with 6 Te. Through its 6 O, Te shares faces with 8 Sr, and corners with 3 Cu and 3 Te (Te–O–Te 180°).", "No lower state came from starting with parallel spins."]}, "run_times": {"relaxation_and_ground_state": ["The learned potential PET-MAD, first guess at the structure, which DFT may not use (15 atoms): 12 s on 4 vCPUs (AMD EPYC).", "r²SCAN single point, 4 runs (15 atoms): from 9 s (100 k-points, light settings) to 25 s (100 k-points, spin-polarised, light settings) on 4 vCPUs (Intel Xeon), summing to 66 s.", "r²SCAN single point (15 atoms, 525 k-points): 9 s on 16 vCPUs (Intel Xeon).", "r²SCAN relaxation (15 atoms, 243 k-points, 6 steps): 20 s on 16 vCPUs (Intel Xeon).", "r²SCAN single point with band energies (15 atoms, 288 k-points, bands at 131 k-points): 26 s on 16 vCPUs (Intel Xeon).", "r²SCAN single point with density of states (15 atoms, 100 k-points, 800-point k-mesh for the density of states): 12 s on 16 vCPUs (Intel Xeon).", "r²SCAN+SOC single point with density of states (15 atoms, 100 k-points, 800-point k-mesh for the density of states): 47 s on 16 vCPUs (Intel Xeon).", "Together these used 36 vCPU-minutes."]}}